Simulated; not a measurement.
{"title": "Diffusion of H through NiAl, as an interstitial", "series": ["H in intermetallic compounds, between the sites", "Light impurities in NiAl, between the sites"], "method": "Plane-wave PAW DFT in VASP 6.6.1, in a neutral periodic cell of the ideal crystal, of fixed size, with no spin–orbit coupling. The supercells have no spin, though PBEsol tested the guest's main structures for a moment. The learned potentials PET-OMat-S 1.0 and PET-MAD-S 1.6 proposed structures and shaped the optimiser's steps, and give none of the values. r²SCAN relaxed them with quicker settings: a coarse 2×2×2 k-mesh, a smearing of 0.2 eV, a cutoff of 400 eV, and softer PAW datasets, some with fewer semicore shells. Those also gave the guest's force constants, by central differences with the host held still. Its final energies are single points at 500 eV, with the recommended or harder datasets, on a 5×5×5 mesh in the coarse mesh's density (Harris's energy), extrapolated from a smearing of 0.1 eV to none. For those each structure was given any symmetry that it had within 0.1 Å, and stretched to those datasets' lattice, which was relaxed at 800 eV. r²SCAN+rVV10, PBEsol and RPBE gave single points at those structures on the coarse mesh, stretched to each one's own lattice (for r²SCAN+rVV10 only to first order, by the pressure), and take r²SCAN's correction for the mesh and its force constants. Each relaxed its own gases and elements.", "search": "Between them the potentials found 9 forms and tried 23 paths. r²SCAN's runs on those that could matter numbered 2 for single points, 1 for relaxations and 1 for searches for saddles. Each new saddle that converged was followed down to its ends. Twenty random cases were searched again, harder and from another seed but with the same potentials. They gave no path that was over 0.02 eV (1%) lower. The guest may push out a host atom that stays near, but the crystal has no other defect. In a real film, grain boundaries are often much faster than the lattice.", "definitions": "A migration barrier is the highest saddle of the lowest path found on which the guest can travel without end in those directions, over its lowest form. Directions are on the conventional cell's three axes. The diffusivity is a lone interstitial's, from harmonic transition-state theory for each hop found, summed over the crystal's network of them. It counts only the guest's own vibrations, and leaves out the host's, tunnelling, recrossing, expansion, melting and changes of phase. The theory fails where a barrier is under a few kT, and an error of 0.1 eV is 0.75 decades at 400 °C. The activation energy and D₀ are those of the tangent to ln D against 1/kT. The permeability is the interstitials' steady flux times a film's thickness, with 1 bar of each named gas on one side and no guest on the other. It assumes a dilute solution, surfaces in equilibrium with the gases, and that no compound of the guest forms, so under a reactive gas it's only a coefficient, to be scaled down to the guest's real activity. A relaxation volume is the defect's swelling of the crystal at a fixed shape: the rise in the cell's pressure times its volume, over the bulk modulus for an even scaling of the perfect crystal. A free crystal's can differ much where the crystal is anisotropic or its atoms shift under pressure, and a small one even in sign. The strain energy is roughly what the even swelling would release, and hasn't been taken off.", "known_errors": "The main method was set against measurements of hydrogen in compounds: 1 of its activation energies was off by 22% (0.10 eV too high). That had too few cases for a verdict. Any other quantity here is unchecked. In tests, a still finer mesh moved barriers by up to 0.04 eV (3%) in eight cases, harder datasets at 600 eV by up to 0.01 eV (1%) in six, and a self-consistent density by as much in five. The fine mesh's own correction can be 0.2 eV (about 10%), so the path that the coarse one chose may not be quite the lowest. The cell's size wasn't tested. Relaxation volumes come from the coarse mesh, and were up to 12% off for five interstitials, and probably about 20% for copper's vacancy, though one doubtful test gave 50%. A hop that seemed to lie well under the highest had only one single point, which can miss its top.", "host": {"name": "NiAl", "structure": "CsCl type", "space_group": "Pm-3m (221)", "r²SCAN lattice constants, Å": [2.862, 2.862, 2.862], "r²SCAN bulk modulus, under a uniform stretch with no relaxation, GPa": 180, "supercell": "108 sites, about 12 Å or more from their images", "formation energy, eV per atom": {"r²SCAN": -0.69, "r²SCAN+rVV10": -0.69, "PBEsol": -0.68, "RPBE": -0.64}, "r²SCAN mean Bader charges, e": {"Ni": -1.88, "Al": 1.88}}, "traps": "In r²SCAN, the Al vacancy binds this guest by 0.70 eV. That vacancy isn't a plain one: when alone a host atom takes another element's site, and with the guest a host atom takes another element's site. In r²SCAN, the Ni vacancy binds this guest by 0.38 eV. Such traps lower the effective diffusivity, but not the steady permeation by interstitials.", "values": {"migration barrier in all three dimensions, eV": {"static": {"r²SCAN": 0.55, "r²SCAN+rVV10": 0.55, "PBEsol": 0.56, "RPBE": 0.49}, "with zero-point energies": {"r²SCAN": 0.55, "r²SCAN+rVV10": 0.56, "PBEsol": 0.56, "RPBE": 0.5}}, "agreement": "r²SCAN, r²SCAN+rVV10, PBEsol and RPBE put the lowest static barrier from 0.49 to 0.56 eV, a spread of 13% of r²SCAN's value.", "diffusivity": {"log₁₀ D, with D in m²/s": {"100 °C": {"r²SCAN": -13.9, "r²SCAN+rVV10": -14.0, "PBEsol": -14.1, "RPBE": -13.1}, "400 °C": {"r²SCAN": -10.5, "r²SCAN+rVV10": -10.5, "PBEsol": -10.6, "RPBE": -10.0}, "800 °C": {"r²SCAN": -8.9, "r²SCAN+rVV10": -8.9, "PBEsol": -9.0, "RPBE": -8.6}}, "activation energy at 400 °C, eV": {"r²SCAN": 0.57, "r²SCAN+rVV10": 0.57, "PBEsol": 0.58, "RPBE": 0.51}, "log₁₀ D₀ at 400 °C, with D₀ in m²/s": {"r²SCAN": -6.2, "r²SCAN+rVV10": -6.2, "PBEsol": -6.2, "RPBE": -6.2}}, "r²SCAN's diffusivity of deuterium over that of H": {"100 °C": 0.89, "400 °C": 0.78, "800 °C": 0.74}, "log₁₀ of the permeability, in atoms m⁻¹ s⁻¹": {"under H₂": {"100 °C": {"r²SCAN": 1.6, "r²SCAN+rVV10": 1.9, "PBEsol": 4.4, "RPBE": 1.2}, "400 °C": {"r²SCAN": 9.6, "r²SCAN+rVV10": 9.8, "PBEsol": 11.1, "RPBE": 9.4}, "800 °C": {"r²SCAN": 13.3, "r²SCAN+rVV10": 13.4, "PBEsol": 14.3, "RPBE": 13.2}}}}, "the lowest form, in r²SCAN": {"form": "The guest lies 1.43 Å from the nearest site, which is one of Ni.", "guest's nearest atoms' distances, Å": {"Ni": [1.57, 1.57]}, "guest's Bader charge, e": -0.62, "guest's Bader volume, Å³": 4.4, "quanta of the guest's vibrations, meV": [83, 83, 218], "relaxation volume, Å³": 3.3, "strain energy of the fixed cell, eV": 0.0, "atoms around the guest (x y z from it, Å)": "Ni 0.00 0.00 1.57; Ni 0.00 0.00 -1.57; Al -1.46 -1.46 0.00; Al 1.46 1.46 0.00; Al -1.46 1.46 0.00; Al 1.46 -1.46 0.00; Ni -2.85 0.00 -1.43; Ni 0.00 -2.85 -1.43; Ni -2.85 0.00 1.43; Ni 0.00 -2.85 1.43; Ni 2.85 0.00 -1.43; Ni 0.00 2.85 -1.43; Ni 2.85 0.00 1.43; Ni 0.00 2.85 1.43"}, "the highest saddle for travel in all three dimensions, in r²SCAN": {"on a hop in which": "the guest moves 2.02 Å", "form": "The guest lies 1.48 Å from the nearest site, which is one of Ni.", "guest's nearest atoms' distances, Å": {"Ni": [1.53], "Al": [1.73, 1.73]}, "guest's Bader charge, e": -0.69, "guest's Bader volume, Å³": 4.5, "quanta of the guest's vibrations across the path, meV": [192, 205], "relaxation volume, Å³": 3.9, "strain energy of the fixed cell, eV": 0.01, "atoms around the guest (x y z from it, Å)": "Ni 0.00 1.08 -1.08; Al -1.63 -0.43 0.43; Al 1.63 -0.43 0.43; Ni 0.00 1.00 1.76; Ni 0.00 -1.76 -1.00; Ni 0.00 -1.81 1.81; Al 1.45 2.48 0.38; Al 1.45 -0.38 -2.48; Al -1.45 2.48 0.38; Al -1.45 -0.38 -2.48; Ni -2.89 1.05 -1.05; Ni 2.89 1.05 -1.05"}, "path": {"about": "These hops can be repeated without end, with any steps between forms that differ by under 0.35 Å, which are taken to have no barrier and aren't listed. Energies here are r²SCAN's with the quicker settings, which can be 0.1 eV or more off, over form A, which is the lowest. A form with no energy wasn't fully relaxed in DFT, and its shape may be a learned potential's.", "forms": {"A": {"energy, eV": 0.0, "form": "The guest lies 1.43 Å from the nearest site, which is one of Ni.", "guest's nearest atoms' distances, Å": {"Ni": [1.57, 1.57]}}}, "hops": [{"from": "A", "to": "A", "in which": "the guest moves 2.02 Å", "top, eV": 0.55}]}, "run_times": ["a perfect crystal, relaxed in r²SCAN in VASP, 4 runs (1 to 2 atoms): 49 to 99 s each on 32 vCPUs (AMD EPYC).", "a perfect crystal, relaxed in PBEsol in VASP, 3 runs (1 to 2 atoms): 27 to 43 s each on 32 vCPUs (AMD EPYC, Intel Xeon).", "a perfect crystal, relaxed in RPBE in VASP, 3 runs (1 to 2 atoms): 27 to 74 s each on 32 vCPUs (AMD EPYC, Intel Xeon).", "a perfect crystal, relaxed in r²SCAN+rVV10 in VASP, 3 runs (1 to 2 atoms): 52 to 110 s each on 32 vCPUs (AMD EPYC, Intel Xeon).", "a reference gas, relaxed in r²SCAN in VASP, with its vibrations (2 atoms): 197 s on 16 vCPUs (AMD EPYC).", "a reference gas, relaxed in PBEsol in VASP, with its vibrations (2 atoms): 195 s on 16 vCPUs (AMD EPYC).", "a reference gas, relaxed in RPBE in VASP, with its vibrations (2 atoms): 90 s on 16 vCPUs (AMD EPYC).", "a reference gas, relaxed in r²SCAN+rVV10 in VASP, with its vibrations (2 atoms): 550 s on 16 vCPUs (AMD EPYC).", "single points in r²SCAN and r²SCAN+rVV10 in VASP, with Bader charges by critic2, and r²SCAN's levels on the fine mesh, 3 runs (108 to 109 atoms): 1,374 to 3,769 s each on 32 vCPUs (AMD EPYC, Intel Xeon).", "a PBEsol single point in VASP, on the coarse mesh, 3 runs (108 to 109 atoms): 590 to 1,124 s each on 16 vCPUs (AMD EPYC, Intel Xeon).", "a RPBE single point in VASP, on the coarse mesh, 3 runs (108 to 109 atoms): 620 to 979 s each on 16 vCPUs (AMD EPYC, Intel Xeon).", "a search for forms and paths with the learned potential PET-OMat-S 1.0, which only proposes structures (109 atoms): 292 s on 8 vCPUs (AMD EPYC).", "a search for forms and paths with the learned potential PET-MAD-S 1.6, which only proposes structures (109 atoms): 396 s on 8 vCPUs (AMD EPYC).", "the choice of the next runs, with any further paths from the learned potential PET-OMat-S 1.0, 3 runs: 2 s each on 4 vCPUs (AMD EPYC, Intel Xeon).", "a r²SCAN single point in VASP, to screen a proposed structure, 2 runs (109 atoms): 692 to 751 s each on 16 vCPUs (AMD EPYC).", "a r²SCAN relaxation in VASP, with the guest's force constants (109 atoms): 1,050 s on 32 vCPUs (Intel Xeon).", "a r²SCAN search for a saddle in VASP, with the guest's force constants and a descent to its ends (109 atoms): 3,165 s on 32 vCPUs (AMD EPYC).", "PBEsol single points in VASP, with and without spin, 2 runs (109 atoms): 1,113 to 1,281 s each on 16 vCPUs (AMD EPYC, Intel Xeon)."]}